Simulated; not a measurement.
{"formula": "La3Ga3Si2", "space_group": "Cmcm", "property": "relaxed structure and formation energy", "method": {"name": "r²SCAN", "program": "dft", "known_error": "On alloys and other crystals with few anions or none in our tests, it missed measured formation enthalpies by 0.05 eV per atom and volumes by 1.5% on average. Its competing phases and elements may have used any of our builds. Put on one zero, their energies agreed within 0.13 meV per atom in nine of ten, but about one magnetic run in fifty ended in another state."}, "notes": ["The hull is built from a list of measured and predicted phases of these elements, in the same method. Most of those were relaxed by a learned potential and then loosely by DFT, which in a few left the potential's cell as it was.", "The states at the Fermi level are averaged over about 0.1 eV.", "A label such as La1 counts that element's sites, in the structure's order.", "The formation energy is relative to double hcp La, α-Ga and diamond Si.", "Our list of phases has no other structure of this formula, so none was compared."], "structure": {"cell": {"a": 4.144, "b": 11.617, "c": 16.08}, "sites": [["La", "4c", 0, 0.0466, 0.25], ["La", "8f", 0, 0.3448, 0.089], ["Ga", "4c", 0, 0.7755, 0.25], ["Ga", "8f", 0, 0.0647, 0.0586], ["Si", "8f", 0, 0.3612, 0.6199]], "relaxed_in": "r²SCAN", "before_relaxation": {"source": "a calculated one from the Alexandria database", "space_group": "Cmcm", "cell": {"a": 4.159, "b": 11.584, "c": 16.103}, "sites": [["La", "4c", 0, 0.0521, 0.25], ["La", "8f", 0, 0.3469, 0.0896], ["Ga", "4c", 0, 0.7814, 0.25], ["Ga", "8f", 0, 0.0663, 0.0584], ["Si", "8f", 0, 0.358, 0.62]]}}, "values": {"formation_energy_eV_per_atom": -0.762, "energy_above_hull_meV_per_atom": 62, "cohesive_energy_eV_per_atom": 4.47, "band_gap_eV": 0.0, "states_at_fermi_level_per_eV_per_atom": 0.58, "unenhanced_sommerfeld_coefficient_mJ_per_K2_per_mol_of_atoms": 1.37, "density_g_per_cm3": 5.85, "volume_Å3_per_atom": 24.19, "magnetic_order": "none", "dimensions_of_bonding": 3, "is_polar": false, "nearest_neighbours_Å": {"Ga–Ga": 2.41, "Ga–Si": 2.45, "La–Ga": 3.09, "La–Si": 3.13}, "neighbours": {"La1": "5 Ga (2 at 3.09, 1 at 3.15 and 2 at 3.37 Å), 4 Si at 3.13 Å and 6 La (4 at 4.06 and 2 at 4.14 Å)", "La2": "4 Si (2 at 3.20, 1 at 3.36 and 1 at 3.45 Å), 7 Ga at 3.29 to 3.41 Å and 6 La (2 at 4.06, 2 at 4.14 and 2 at 4.16 Å)", "Ga1": "2 Si at 2.63 Å (106° apart) and 7 La (1 at 3.15, 2 at 3.37 and 4 at 3.41 Å)", "Ga2": "1 Ga at 2.41 Å, 2 Si at 2.45 Å and 6 La at 3.09 to 3.33 Å", "Si": "3 Ga (2 at 2.45 and 1 at 2.63 Å) and 6 La at 3.13 to 3.45 Å"}, "lowest_mixture_of_other_formulas": [{"formula": "La2Ga3Si", "space_group": "Pmm2", "share_of_atoms": 0.75, "formation_energy_eV_per_atom": -0.829, "structure_is_from": "Alexandria"}, {"formula": "LaSi", "space_group": "Cmcm", "share_of_atoms": 0.25, "formation_energy_eV_per_atom": -0.809, "structure_is_from": "the Materials Project"}], "energy_above_that_mixture_meV_per_atom": 62}, "notes_on_the_results": {"notes": ["DFT reaches this structure both by itself and after a learned potential has taken the relaxation's first steps. No distortion of lower symmetry was looked for, except any that an order of spins or orbitals brings, so the crystal may be unstable against one.", "No lower state came from starting with parallel or opposed spins."]}, "run_times": {"relaxation_and_ground_state": ["The learned potential PET-MAD, first guess at the structure, which DFT may not use (16 atoms): 13 s on 4 vCPUs (Intel Xeon).", "r²SCAN single point, 3 runs (16 atoms): from 17 s (96 k-points, light settings) to 37 s (24 k-points, spin-polarised) on 4 vCPUs (AMD EPYC), summing to 90 s.", "r²SCAN single point, 9 runs: from 15 s (16 atoms, 96 k-points, spin-polarised, light settings) to 29 s (32 atoms, 48 k-points, spin-polarised, light settings) on 16 vCPUs, summing to 2.9 min.", "r²SCAN relaxation, 2 runs (16 atoms): 9 s (40 k-points, 4 steps) and 22 s (120 k-points, 9 steps) on 16 vCPUs (AMD EPYC).", "r²SCAN single point with band energies (16 atoms, 120 k-points, bands at 130 k-points): 29 s on 16 vCPUs (AMD EPYC).", "Together these used 69 vCPU-minutes."]}}